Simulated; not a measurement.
{"formula": "BaMg3(CO3)4", "space_group": "R32", "property": "point defect", "of": {"defect": "N on O's site", "site": ["O", "9e", 0.5854, 0, 0.5]}, "method": {"name": "HSE06 supercell at one k-point, with the atoms held where r²SCAN left them after a search in PBEsol, and corrected for its size", "program": "VASP 6.6.1, with our DFT code for the band gap and the permittivities, and pydefect 0.10.1 for the correction"}, "notes": ["The remaining notes are on the crystal's structure and ground state.", "The gap in r²SCAN is typically 20 to 30% too narrow, by our tests."], "caution": "Some of these results are doubtful; see the notes after them.", "values": {"stable_charges": null, "transition_levels": null}, "structure": {"cell": {"a": 9.638, "c": 8.128}, "sites": [["Ba", "3a", 0, 0, 0], ["Mg", "9d", 0.5488, 0, 0], ["C", "3b", 0, 0, 0.5], ["C", "9e", 0.4496, 0, 0.5], ["O", "9e", 0.5854, 0, 0.5], ["O", "9e", 0.8659, 0, 0.5], ["O", "18f", 0.0121, 0.2164, 0.2007]], "relaxed_in": "r²SCAN", "starting_structure": "a calculated one from the Alexandria database"}, "ground_state": {"method": "r²SCAN", "program": "our DFT code", "energy_above_hull_meV_per_atom": 36, "magnetic_order": "none"}, "notes_on_the_results": {"notes": ["Charges from +1 to −1 were calculated, in a supercell of 80 atoms whose images lie 9.6 Å apart. There, at one mean-value k-point, away from Γ, VASP relaxed eleven defect structures with PBEsol, and then, with r²SCAN, the best at each charge that the defect held. A relaxation stops, often at its first step in the second functional, once it is predicted to gain under 4 meV more in the first or 8 meV in the second, and that gain is counted. One that runs out of steps may have up to 50 meV left. The size correction (after Kumagai and Oba) uses a static permittivity of 8 to 20 by axis. Of three sites it is on the one that is lowest at a charge of −1, by 0.52 and 0.59 eV in PBEsol. Its other charges were started only there, and on another site its levels may differ.", "VASP then ran HSE06 on three of the defect's structures and on the perfect cell, with the atoms held. Those are the states that were stable in r²SCAN or might become so, and the hybrid hasn't tested any other charge. The valence-band top is the perfect cell's highest level, moved by r²SCAN's step from its k-point to the true top, and the gap of 6.8 eV is HSE06's by our DFT code.", "Its levels in HSE06 aren't settled, since not every run finished soundly.", "Counting from the valence-band top, the study from r²SCAN's energies, in the same gap, has (+1/0) at 0.19 eV; (0/−1) at 2.60 eV.", "These further numbers aren't settled. By HSE06's own states, at 0 and −1, (0/−1) lies 2.52 eV above the valence-band top."], "on_the_method": {"known_error": "Only two deep acceptors' levels were checked, which were 0.06 and 0.13 eV deeper than measured."}}, "run_times": {"this_property": ["Our DFT code, r²SCAN single point (20 atoms, 54 k-points): 11 s on 4 vCPUs (AMD EPYC).", "Our DFT code, HSE06 single point with band energies (20 atoms, 3×3×3 k-mesh, bands at 4 k-points): 45 s on 16 vCPUs (AMD EPYC).", "Our DFT code, r²SCAN single point with band energies (20 atoms, 100 k-points, bands at 4 k-points): 13 s on 4 vCPUs (AMD EPYC).", "Our DFT code, r²SCAN DFPT Γ-point phonons, permittivity and Born charges with their ground state (20 atoms, 54 k-points, further k-points of its own for the field's response): 33 s on 16 vCPUs (AMD EPYC).", "pydefect, finite-size charge corrections, 11 runs: 2 to 3 s each on 4 vCPUs, summing to 25 s.", "Its runs, timed or not, include those on the perfect crystal, and the semilocal search for the defect's structures."]}}